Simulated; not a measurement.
{"formula": "BaAl2Ti2O8", "space_group": "P-3", "property": "infrared spectrum", "method": {"name": "r²SCAN, from the harmonic vibrations at Γ and the Born charges", "program": "dft", "known_error": "In our tests of r²SCAN on 200 measured infrared and Raman lines of 41 crystals, half of the frequencies were within 1.6% and nine in ten within 7%, soft ones worst, but no intensity was compared with a measurement."}, "notes": ["By symmetry, the optical modes are 6Ag + 6Eg, seen in Raman spectra alone; and 6Au + 6Eu, seen in infrared spectra alone.", "Only a few kinds of bond are examined in naming a mode's motion, so it may also stretch others.", "The lines are at their harmonic, transverse frequencies. Stability away from Γ wasn't calculated. Intensities are areas, averaged over directions and for a mole of the formula as it's written. A relative one has the largest as 100, and is null where symmetry forbids the line. Brackets give the direction of the field that is absorbed. Only the main shares of the kinetic energy are given.", "The remaining notes are on the crystal's structure and ground state.", "In a wide-gap oxide of Ti, V, Nb, Ta, Mo or W, the gap in r²SCAN is typically 0 to 15% below the measured edge of absorption, by our tests."], "values": {"infrared_active_lines": 12, "strongest_line_cm-1": 747, "its_intensity_km_per_mol": 5246, "total_intensity_km_per_mol": 10435, "highest_polar_longitudinal_frequency_cm-1": 1100, "lines": [{"frequency_cm-1": 84, "symmetry": "Eg", "relative_intensity": null, "raman_active": true, "kinetic_energy": "O 51%, Ti 32%, Al 17%"}, {"frequency_cm-1": 88, "symmetry": "Eu (⊥ c)", "relative_intensity": 4, "raman_active": false, "kinetic_energy": "Ba 66%, O 19%"}, {"frequency_cm-1": 116, "symmetry": "Au (∥ c)", "relative_intensity": 2, "raman_active": false, "kinetic_energy": "Ba 61%, O 27%"}, {"frequency_cm-1": 166, "symmetry": "Eg", "relative_intensity": null, "raman_active": true, "kinetic_energy": "O 83%"}, {"frequency_cm-1": 181, "symmetry": "Eu (⊥ c)", "relative_intensity": 0, "raman_active": false, "kinetic_energy": "O 99%"}, {"frequency_cm-1": 206, "symmetry": "Au (∥ c)", "relative_intensity": 0, "raman_active": false, "kinetic_energy": "O 85%"}, {"frequency_cm-1": 207, "symmetry": "Ag", "relative_intensity": null, "raman_active": true, "kinetic_energy": "O 55%, Ti 25%, Al 20%"}, {"frequency_cm-1": 214, "symmetry": "Ag", "relative_intensity": null, "raman_active": true, "kinetic_energy": "O 65%, Ti 28%"}, {"frequency_cm-1": 275, "symmetry": "Eu (⊥ c)", "relative_intensity": 1, "raman_active": false, "kinetic_energy": "O 83%"}, {"frequency_cm-1": 318, "symmetry": "Eg", "relative_intensity": null, "raman_active": true, "kinetic_energy": "O 88%"}, {"frequency_cm-1": 367, "symmetry": "Eu (⊥ c)", "relative_intensity": 16, "raman_active": false, "kinetic_energy": "O 59%, Al 24%, Ti 17%"}, {"frequency_cm-1": 373, "symmetry": "Ag", "relative_intensity": null, "raman_active": true, "kinetic_energy": "O 66%, Al 22%"}, {"frequency_cm-1": 386, "symmetry": "Eg", "relative_intensity": null, "raman_active": true, "kinetic_energy": "O 67%, Al 21%"}, {"frequency_cm-1": 474, "symmetry": "Au (∥ c)", "relative_intensity": 5, "raman_active": false, "kinetic_energy": "Ti 49%, O 35%, Al 16%"}, {"frequency_cm-1": 533, "symmetry": "Au (∥ c)", "relative_intensity": 18, "raman_active": false, "kinetic_energy": "Al 53%, O 47%"}, {"frequency_cm-1": 601, "symmetry": "Eu (⊥ c)", "relative_intensity": 12, "raman_active": false, "kinetic_energy": "Al 37%, O 35%, Ti 28%"}, {"frequency_cm-1": 615, "symmetry": "Eg", "relative_intensity": null, "raman_active": true, "kinetic_energy": "Al 37%, O 36%, Ti 27%"}, {"frequency_cm-1": 678, "symmetry": "Ag", "relative_intensity": null, "raman_active": true, "kinetic_energy": "Al 48%, O 36%, Ti 16%", "motion": "stretches Al–O"}, {"frequency_cm-1": 747, "symmetry": "Eu (⊥ c)", "relative_intensity": 100, "raman_active": false, "kinetic_energy": "O 75%, Al 15%", "motion": "stretches Al–O and Ti–O"}, {"frequency_cm-1": 747, "symmetry": "Eg", "relative_intensity": null, "raman_active": true, "kinetic_energy": "O 75%", "motion": "stretches Al–O and Ti–O"}, {"frequency_cm-1": 812, "symmetry": "Ag", "relative_intensity": null, "raman_active": true, "kinetic_energy": "O 87%", "motion": "stretches Ti–O"}, {"frequency_cm-1": 852, "symmetry": "Au (∥ c)", "relative_intensity": 3, "raman_active": false, "kinetic_energy": "O 90%", "motion": "stretches Ti–O and Al–O"}, {"frequency_cm-1": 950, "symmetry": "Ag", "relative_intensity": null, "raman_active": true, "kinetic_energy": "O 91%", "motion": "stretches Ti–O and Al–O"}, {"frequency_cm-1": 1013, "symmetry": "Au (∥ c)", "relative_intensity": 37, "raman_active": false, "kinetic_energy": "O 84%", "motion": "stretches Ti–O and Al–O"}]}, "structure": {"cell": {"a": 5.543, "c": 7.996}, "sites": [["Ba", "1a", 0, 0, 0], ["Al", "2d", "1/3", "2/3", 0.2791], ["Ti", "2d", "1/3", "2/3", 0.716], ["O", "2d", "1/3", "2/3", 0.4961], ["O", "6g", 0.0062, 0.4122, 0.2012]], "relaxed_in": "r²SCAN", "starting_structure": "a calculated one, made by putting other elements into a structure from the Materials Project or the Crystallography Open Database and relaxing it with the learned potential PET-OMat"}, "ground_state": {"method": "r²SCAN", "program": "dft", "energy_above_hull_meV_per_atom": 60, "magnetic_order": "none"}, "notes_on_the_results": {"notes": ["The Born charges, as means over directions and each element's atoms, are 2.79 for Ba, 2.96 for Al, 3.43 for Ti and −1.94 for O. A line's dipole needn't follow from the mean Born charges, since their principal values run from −3.39 to −0.97 for O."]}, "run_times": {"this_property": ["r²SCAN DFPT Γ-point phonons, permittivity and Born charges with their ground state (13 atoms, 48 k-points, further k-points of its own for the field's response): 76 s on 4 vCPUs (Intel Xeon 6975P-C)."]}}